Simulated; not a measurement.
{"formula": "Sn2SiF8", "space_group": "C2/m", "property": "Bader charges", "method": {"name": "r²SCAN+rVV10, with Bader's analysis of the density", "program": "our DFT code", "known_error": "In our tests on over 100 crystals, our DFT code's and VASP's mean charges of an element differed by 0.01 e in the median, and by about 0.3 e at most, in perchlorates, where our DFT code's match a calculation with all the electrons."}, "notes": ["Sites are numbered by element in the order of the structure's list, and are given only where an element's atoms differ by 0.05 e or more.", "A Bader charge is not an oxidation state: in a salt it's usually smaller, and in an alloy it also counts how the atoms share the space.", "Our own script averages the atoms' charges, and gives any maximum of the density on a bond between two like atoms of a non-metal or metalloid to those atoms.", "The values leave out spin–orbit coupling.", "The remaining notes are on the crystal's structure and ground state.", "The gap of a halide in r²SCAN+rVV10 is typically 25 to 35% too narrow, by our tests."], "structure": {"cell": {"a": 9.363, "b": 6.965, "c": 5.282, "beta": 105.7}, "sites": [["Sn", "4i", 0.3515, 0, 0.7142], ["Si", "2a", 0, 0, 0], ["F", "4i", 0.1092, 0, 0.7936], ["F", "4i", 0.402, 0, 0.1254], ["F", "8j", 0.1086, 0.1716, 0.1867]], "relaxed_in": "r²SCAN+rVV10", "starting_structure": "a calculated one from the Alexandria database"}, "values": {"mean_charges_e": {"Sn": 1.67, "Si": 3.42, "F": -0.84}, "charges_of_unlike_sites_e": {"F1": -0.86, "F2": -0.78, "F3": -0.87}, "mean_basin_volumes_Å3": {"Sn": 22.6, "Si": 2.3, "F": 14.7}}, "ground_state": {"method": "r²SCAN+rVV10", "program": "our DFT code", "energy_above_hull_meV_per_atom": 24, "magnetic_order": "none"}, "run_times": {"this_property": ["Our DFT code, r²SCAN+rVV10 single point with Bader charges (11 atoms, 256 k-points): 10 s on 16 vCPUs (AMD EPYC)."]}}